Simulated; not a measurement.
{"formula": "LaRu2Sn2B", "space_group": "P4/mmm", "property": "Mössbauer parameters", "of": {"nucleus": "119Sn"}, "method": {"name": "r²SCAN", "program": "dft", "known_error": "In our tests its isomer shifts missed 27 measured ones by 0.12 mm/s on average, and its splittings were typically a quarter off, and too large for tin(II)."}, "notes": ["The parameters are for atoms at rest. Velocities are for the γ ray of 23.87 keV. The splitting has the sign of eQVzz, for the excited level's tabulated quadrupole moment Q of −132 mb (Stone, IAEA, INDC(NDS)-0833, 2021).", "The isomer shift is against CaSnO₃ or SnO₂, from the density at the nucleus by a straight line that is fitted to the measured shifts of 27 sites. How well it ranks similar crystals hasn't been tested.", "Spin–orbit coupling is left out, which can move the gradients at and beside Sn. In our tests it moved some heavy elements' by next to nothing, and Bi's in Bi₂Se₃ by over half."], "values": {"sites": {"Sn": {"isomer_shift_mm_per_s": 1.65, "quadrupole_splitting_mm_per_s": -0.68, "Vzz_1e21_V_per_m2": 8.16, "asymmetry": 0, "Vzz_axis": "along c (towards a neighbouring Sn)"}}}, "structure": {"cell": {"a": 4.288, "c": 6.121}, "sites": [["La", "1a", 0, 0, 0], ["Ru", "2e", 0, 0.5, 0.5], ["Sn", "2h", 0.5, 0.5, 0.2324], ["B", "1b", 0, 0, 0.5]], "relaxed_in": "r²SCAN", "starting_structure": "a calculated one from the Alexandria database"}, "ground_state": {"method": "r²SCAN", "program": "dft", "energy_above_hull_meV_per_atom": 54, "magnetic_order": "none"}, "notes_on_the_results": {"notes": ["By Löwdin's projections, Sn's valence shell holds 1.26 s and 2.69 p electrons, of which the p orbital along the axis of Vzz holds 0.81 electrons, and the two across it 0.94 each on average. These counts move charge from anions to cations, so they compare only between sites with like neighbours, and to about 0.03 electron. In our tests an imbalance of under 0.2 electron followed the gradient poorly. In a few test crystals an s electron was worth about +3.6 mm/s of shift, and a p electron −0.4."]}, "run_times": {"this_property": ["r²SCAN single point with electric field gradients (6 atoms, 3,528 k-points): 11 s on 16 vCPUs (Intel Xeon).", "r²SCAN single point with electric field gradients (6 atoms, 1,694 k-points): 29 s on 4 vCPUs (Intel Xeon).", "r²SCAN single point (6 atoms, 768 k-points): 24 s on 4 vCPUs (Intel Xeon).", "Together these used 6.5 vCPU-minutes."]}}